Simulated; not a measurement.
{"formula": "C", "crystal": "diamond", "space_group": "Fd-3m", "property": "how much a point defect lowers the lattice thermal conductivity", "of": {"defect": "Fe on C's site", "site": "8a (0.125, 0.125, 0.125)", "charge": -1, "unpaired_electrons": 1, "masses_amu": {"Fe": 55.8, "C": 12.0}, "1e20_per_cm3_as_percent_of_the_atoms": 0.056}, "method": {"programs": "VASP 6.6.1, with our own scripts for the relaxations and force constants", "steps": ["The defect's spin and starting structure were taken from a separate search of ours in VASP, among several structures. By that search's energies in r²SCAN, set against HSE06's band edges, this is its stable charge for Fermi levels from 4.2 to 5.3 eV above the valence-band top, in a gap of 5.3 eV.", "The aim was to relax it in r²SCAN in supercells of 64 and 216 sites, and in HSE06 and PBEsol in 64, in a uniform background charge, and to take its force constants from moving the nearby atoms by ±0.02 Å, for its scattering of phonons. The runs have a cutoff of 420 eV and one k-point, away from Γ, but for r²SCAN's relaxation in the small supercell, which has 4 symmetric ones."], "sites_in_the_supercells": {"small": 64, "large": 216}}, "no_result": "Its force constants in r²SCAN, in the small supercell, leave one distortion unstable, but relaxing along that gained under 1 meV. So either its well is too flat for these force constants to resolve, or the single k-point has softened it, and no harmonic scattering rates can be given.", "structure": {"host": {"cell_in_Å": {"r²SCAN": {"a": 3.561}, "HSE06": {"a": 3.543}, "PBEsol": {"a": 3.555}}, "sites_in_r²SCAN": [["C", "8a", 0.125, 0.125, 0.125]], "origin_choice": 2, "starting_structure": "a measured one from the Crystallography Open Database"}}, "notes": ["VASP prints its BRMIX warning once in a charged cell's first, rough run, since that starts from neutral atoms' density. That one is harmless."], "run_times": ["r²SCAN relaxation in VASP, 3 runs (64 atoms): 199 to 1,092 s each on 32 vCPUs (AMD EPYC, Intel Xeon).", "r²SCAN relaxation in VASP, 3 runs (64 atoms): 46 to 63 s each on 16 vCPUs (AMD EPYC).", "r²SCAN force constants in VASP, 3 runs (64 atoms): 1,827 to 2,576 s each on 16 vCPUs (AMD EPYC).", "the change in the force constants, and the supercell's stability, 3 runs: 1 to 2 s each on 4 vCPUs (AMD EPYC)."]}